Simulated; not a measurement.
{"formula": "MgZr2Ru5Si2", "space_group": "P4/mbm", "property": "Bader charges", "method": {"name": "r²SCAN, with Bader's analysis of the density", "program": "our DFT code", "known_error": "In our tests on over 100 crystals, our DFT code's and VASP's mean charges of an element differed by 0.01 e in the median, and by about 0.3 e at most, in perchlorates, where our DFT code's match a calculation with all the electrons."}, "notes": ["Sites are numbered by element in the order of the structure's list, and are given only where an element's atoms differ by 0.05 e or more.", "A Bader charge is not an oxidation state: in a salt it's usually smaller, and in an alloy it also counts how the atoms share the space.", "Our own script averages the atoms' charges, and gives any maximum of the density on a bond between two like atoms of a non-metal or metalloid to those atoms.", "Electrons between the atoms, as in an electride, count as an atom's unless the density has a maximum there."], "structure": {"cell": {"a": 9.721, "c": 3.239}, "sites": [["Mg", "2a", 0, 0, 0], ["Zr", "4g", 0.1733, 0.6733, 0], ["Ru", "2c", 0, 0.5, 0.5], ["Ru", "8j", 0.0681, 0.2112, 0.5], ["Si", "4g", 0.372, 0.872, 0]], "relaxed_in": "r²SCAN", "starting_structure": "a calculated one from the Alexandria database"}, "values": {"mean_charges_e": {"Mg": 1.57, "Zr": 1.72, "Ru": -1.3, "Si": 0.74}, "charges_of_unlike_sites_e": {"Ru1": -1.1, "Ru2": -1.35}, "mean_basin_volumes_Å3": {"Mg": 5.2, "Zr": 13.3, "Ru": 20.4, "Si": 9.5}}, "ground_state": {"method": "r²SCAN", "program": "our DFT code", "energy_above_hull_meV_per_atom": 34, "magnetic_order": "none"}, "run_times": {"this_property": ["Our DFT code, r²SCAN single point with Bader charges (20 atoms, 288 k-points): 53 s on 16 vCPUs (Intel Xeon)."]}}